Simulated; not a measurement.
{"stack_from_the_bottom_up": "NiAl(110) | about 7.5 C atoms per nm² | NiAl(110)", "subject": "The electrical resistance and the adhesion of a join that holds foreign atoms, such as an etch, a precursor or the air leaves, as at the floor of a via in a chip's wiring.", "series": ["Conductors on both sides of about 7.5 C atoms per nm² (what changes is the conductor)", "NiAl(110) | about 7.5 C atoms per nm² | another conductor (what changes is that conductor, and with it the match of the lattices)", "C between two crystals of NiAl(110) (what changes is its amount)", "About 7.5 foreign atoms per nm² between two crystals of NiAl(110) (what changes is their element)"], "method": {"structure": "Plane-wave PAW r²SCAN in our DFT code, at 0 K, with a smooth cutoff centred on 480 eV and no spin–orbit coupling. The slab has 102 atoms and 58 Å², with vacuum beyond it and a dipole correction. Its crystals share one plane lattice, at which each bulk was relaxed along the normal. Each lead's outer planes keep that bulk's spacing, and the upper ones move as one block. The rest was relaxed with 12 k-points in the plane and 0.2 eV of Gaussian smearing, without spin.", "search": "The learned potentials PET-MAD-XS and PET-MAD proposed forms, in 1,890 relaxations and short anneals. Those varied each crystal's translation and twin, the foreign atoms' places, those of a compound's unlike atoms, and the number of each lead's atoms at its face (by whole formula units), which come from or go to its bulk. The first, independent searches ended 0.00, 0.06, 0.10 and 0.17 J/m² over PET-MAD's lowest, and others went on from their forms, so a lower one may well exist. r²SCAN relaxed 13 forms, and the lowest that kept both leads' crystals whole is given, whose start PET-MAD had put 0.01 J/m² over its own. The faces, their orientation and the repeat were chosen, and the foreign atoms were kept at the join and from forming a gas's molecules, so their loss wasn't tried.", "resistance": "Landauer transmission at zero bias between two semi-infinite perfect crystals, from plane-wave PAW DFT in our DFT code, in r²SCAN, PBEsol and LAK (the meta-GGA of Lebeda, Aschebrock and Kümmel), all on one structure. The junction's potential comes from a slab of 202 atoms, with about 15 Å or more of each crystal, k-points that span 38 Å or more, a Gaussian smearing of 0.1 eV and no search for lower electronic states. Each crystal's potential comes from a bulk run of its own. The plane waves fade out smoothly around 480 eV in r²SCAN, 390 eV in PBEsol and 570 eV in LAK. The conductance per area, G, is averaged over the electrons' energies at 300 K, with the atoms at rest, and is summed over 86 inequivalent k-points in r²SCAN, on a fixed mesh of 14×12. With G₁ and G₂ the perfect crystals' ballistic conductances, the specific resistance is 1/G − (1/G₁ + 1/G₂)/2, a formula that takes the arriving electrons' directions to be randomised. 1 fΩ m² is 10⁻¹⁵ Ω m².", "adhesion": "The work of separation is the least that was found for a cut at the join, with the foreign atoms free to take any place on either face, so a fast crack may need more. The leads' atoms only relax after each such move, though that can rebuild a face. None comes from or goes to the bulk on parting, so the faces keep any vacancies of the join. The potentials relaxed 694 partings, and r²SCAN their best 6. Those came from two independent searches, whose works differed by 0.03 J/m² (1.2%). They tried other places for the foreign atoms only in cuts that ran among them or within about a plane of the nearest, though then from any depth, and only relaxed the other cuts. Each half keeps the stack's plane lattice, and was shaken and relaxed by r²SCAN, with no other search for reconstructions. The energies are single points with 30 k-points and 0.15 eV of smearing, extrapolated to none, each with a search for lower electronic states, which tries other magnetic orders in r²SCAN only. PBEsol and RPBE use r²SCAN's structures, scaled evenly to their own mean volume of the two leads."}, "checks_and_errors": {"resistance": "This method missed its lab check. On sharp joins of 27 pairs of elemental metals, the main method differed from the resistances measured in cold, mostly sputtered multilayers by a factor of 1.8 on average, with 16 too high, and several off by over threefold. A magnet counted by a quarter of the sum of its two spins' resistances. Without the 4 pairs that mix most in those samples the mean factor was 1.6. Where two pairs' measurements differ by over 75%, it ordered them rightly 83% of the time. Through a layer of h-BN it was many orders of magnitude under the one measurement, whose transferred sheet may not have been in clean contact. We found no usable measurement for a conducting liner, a residue or a compound's join. As a second code, SIESTA with TBtrans repeated 88 of our smaller junctions in PBEsol, on the same structures and by the same formula. Of those, 53 had a liner or residue, and 81 were drawn at random. It gave no result on 2 more. It hadn't finished 2 more. Our DFT code's whole resistance differed from SIESTA's by a median 1.9%, and by at most 17%.", "adhesion": "Works of adhesion missed our lab check, on 12 similar pairs, nearly all with Cu. Clean cells at 0 K differed from the measurements, most of which were made hot, by 99% of their size on average (10 too high).", "our_tests_of_these_stacks": "In 12 stacks, longer leads with refined k-points moved the resistance by under 4%, but by 9% through graphene. In eight, denser k-points moved the work by under 1%. The structure is far less sure. Nearly tied forms have differed twofold in resistance. In ten such joins a repeat of 1.6 to 2 times the area, with nearly the same amount, changed the resistance by a median 11% and by up to 33%. It changed the work by a median 11% and by up to 43%, except that the weakest join's doubled. Those changes include any misses of the searches. In 12 drawn at random, a search of twice the effort from another seed ended over 0.01 J/m² lower twice and higher twice, by up to 0.09 J/m² (about 4% of a typical work). ", "limits": "A join with foreign atoms is in the lowest form that was found with the conductors' faces free to rearrange, and not as a process would leave it. Leads of one conductor are aligned or twinned, so their clean join has no ordinary grain boundary and little or no resistance, whereas two conductors' has its own. The repeat is too small for wide islands. Semilocal functionals can make an oxide or a halide conduct too well."}, "layers_in_r²SCAN": {"lower NiAl": {"crystal": "CsCl type", "surface_cells": 5, "principal_strains_in_the_plane_percent": [0.0, 0.0], "strain_along_the_normal_percent": 0.0}, "C": {"atoms": {"C": 4}, "atoms_per_nm2": 6.9, "range_of_their_heights_A": 1.41}, "upper NiAl": {"crystal": "CsCl type", "surface_cells": 5, "principal_strains_in_the_plane_percent": [0.0, 0.0], "strain_along_the_normal_percent": 0.0, "least_angle_between_its_closest_rows_and_those_of_the_crystal_below_deg": 0}, "the_conductor's_atoms_at_the_join_beyond_two_perfect_faces": -2}, "resistance": {"by_method": {"r²SCAN": {"specific_resistance_fOhm_m2": 0.729, "conductance_per_fOhm_m2": 0.5872, "perfect_crystal's_ballistic_conductance_per_fOhm_m2": 1.03, "percent_of_channels_reflected": 42.8, "change_in_the_resistance_on_every_other_k_point_percent": 1.8}, "PBEsol": {"specific_resistance_fOhm_m2": 0.713, "conductance_per_fOhm_m2": 0.5944, "perfect_crystal's_ballistic_conductance_per_fOhm_m2": 1.03, "percent_of_channels_reflected": 42.4, "change_in_the_resistance_on_every_other_k_point_percent": 1.9}, "LAK": {"specific_resistance_fOhm_m2": 0.743, "conductance_per_fOhm_m2": 0.5815, "perfect_crystal's_ballistic_conductance_per_fOhm_m2": 1.02, "percent_of_channels_reflected": 43.2, "change_in_the_resistance_on_every_other_k_point_percent": 2.4}}, "range_across_methods_as_percent_of_their_mean": 4.2, "what_it_adds_to_a_via_of_10_by_10_nm_in_r²SCAN_ohm": 7.29}, "adhesion": {"the weakest cut": {"work_of_separation_J_m2": {"r²SCAN": 2.63, "PBEsol": 2.84, "RPBE": 2.11}, "C_atoms_on_each_half": {"lower": 0, "upper": 4}, "outer_layers_of_each_relaxed_half_ending_at_its_face": {"lower": "5 Al + 5 Ni / 5 Al + 5 Ni / 5 Al + 5 Ni", "upper": "5 Al + 5 Ni / 4 Al + 4 Ni + 2 C / 2 C"}, "work_functions_of_the_parted_faces_in_r²SCAN_eV": {"lower half": 4.81, "upper half": 4.75}}}, "the_last_work_in_two_codes_by_r²SCAN_on_the_relaxation's_k_points_J_m2": {"VASP": 2.67, "our DFT code": 2.65}, "other_low_forms": [{"r²SCAN_energy_over_the_given_form_J_m2": 0.083, "the_conductor's_atoms_at_the_join_beyond_two_perfect_faces": 6, "r²SCAN_specific_resistance_fOhm_m2": 0.706}, {"r²SCAN_energy_over_the_given_form_J_m2": 0.1, "the_conductor's_atoms_at_the_join_beyond_two_perfect_faces": 6, "r²SCAN_specific_resistance_fOhm_m2": 0.731}], "with_copper_for_comparison": {"Cu(111) | about 7.5 C atoms per nm² | Cu(111)": {"specific_resistance_fOhm_m2": {"r²SCAN": 0.567, "PBEsol": 0.557, "LAK": 0.581}, "work_of_separation_J_m2": {"r²SCAN": 2.4, "PBEsol": 2.69, "RPBE": 1.56}}}, "bonds_and_charges_in_r²SCAN": {"C": {"its_atoms": {"C": {"atoms": 4, "mean_bader_charge_e": -1.07}}, "their_neighbours": {"C-C": {"shortest_A": 1.42, "within_1.82_A": {"for_each_atom": 1.5, "mean_A": 1.43}}, "C-Al": {"shortest_A": 2.05, "within_2.36_A": {"for_each_atom": 2.0, "mean_A": 2.12}}, "C-Ni": {"shortest_A": 1.96, "within_2.47_A": {"for_each_atom": 2.0, "mean_A": 2.03}}}, "the_leads'_atoms_within_its_range_of_heights": {"Al": {"atoms": 4, "mean_bader_charge_e": 1.98}, "Ni": {"atoms": 4, "mean_bader_charge_e": -1.46}}, "the_leads'_atoms_that_it_touches_beyond_that_range": {"Al": {"atoms": 4, "mean_bader_charge_e": 1.99}, "Ni": {"atoms": 4, "mean_bader_charge_e": -1.3}}}, "the leads' deeper relaxed planes": {"lower NiAl": {"Al": {"atoms": 8, "mean_bader_charge_e": 1.91}, "Ni": {"atoms": 8, "mean_bader_charge_e": -1.99}}, "upper NiAl": {"Ni": {"atoms": 10, "mean_bader_charge_e": -1.93}, "Al": {"atoms": 10, "mean_bader_charge_e": 1.94}}}, "net_bader_charge_e_per_nm2": {"C": -7.4}}, "notes": ["From the bottom up, the repeat's layers of atoms around the C are 5 Al + 5 Ni / 5 Al + 5 Ni / 1 C / 4 Al + 4 Ni + 2 C / 1 C / 5 Al + 5 Ni / 5 Al + 5 Ni, with 2.0, 1.4, 0.7, 0.7, 1.3 and 2.0 Å between their mean heights. Those foreign atoms have 3 bonds to each other. The plane there that the fewest bonds between the leads' atoms cross has 81% as many as in the lower crystal, counting a bond as fading from 2.55 to 2.85 Å."], "structure": {"about": "The relaxed slab. Its first 20 atoms and its next 20 are perfect crystal, which the lower and the upper lead continue.", "cell_A": [[7.0148, 0.0, 0.0], [2.3382, 8.267, 0.0], [0.0, 0.0, 34.0]], "atoms_A": [["Al", 7.015, 2.48, 8.525], ["Al", 2.338, 5.787, 8.525], ["Al", 2.338, 0.827, 8.525], ["Al", 4.676, 4.133, 8.525], ["Al", 7.015, 7.44, 8.525], ["Ni", 4.676, 1.653, 8.525], ["Ni", 7.015, 4.96, 8.525], ["Ni", 0.0, 0.0, 8.525], ["Ni", 2.338, 3.307, 8.525], ["Ni", 4.676, 6.614, 8.525], ["Al", 5.846, 0.827, 6.5], ["Al", 1.169, 4.133, 6.5], ["Al", 3.507, 7.44, 6.5], ["Al", 3.507, 2.48, 6.5], ["Al", 5.846, 5.787, 6.5], ["Ni", 3.507, 0.0, 6.5], ["Ni", 5.846, 3.307, 6.5], ["Ni", 8.184, 6.614, 6.5], ["Ni", 1.169, 1.653, 6.5], ["Ni", 3.507, 4.96, 6.5], ["Ni", 5.893, 3.193, 22.754], ["Ni", 5.893, 8.154, 22.754], ["Ni", 3.555, 4.847, 22.754], ["Ni", 1.216, 1.54, 22.754], ["Ni", 8.231, 6.5, 22.754], ["Al", 3.555, 2.367, 22.754], ["Al", 3.555, 7.327, 22.754], ["Al", 1.216, 4.02, 22.754], ["Al", 5.893, 0.713, 22.754], ["Al", 5.893, 5.673, 22.754], ["Ni", 4.724, 1.54, 24.779], ["Ni", 4.724, 6.5, 24.779], ["Ni", 2.385, 3.193, 24.779], ["Ni", 2.385, 8.154, 24.779], ["Ni", 7.062, 4.847, 24.779], ["Al", 2.385, 0.713, 24.779], ["Al", 2.385, 5.673, 24.779], ["Al", 7.062, 2.367, 24.779], ["Al", 7.062, 7.327, 24.779], ["Al", 4.724, 4.02, 24.779], ["Al", 3.481, 7.465, 14.626], ["Al", 3.532, 2.354, 14.607], ["Al", 1.213, 4.138, 14.653], ["Al", 5.881, 0.923, 14.593], ["Ni", 1.13, 1.692, 14.58], ["Ni", 3.572, 4.787, 14.678], ["Ni", 8.262, 6.609, 14.624], ["Ni", 5.89, 3.501, 14.582], ["Al", 2.319, 5.756, 12.59], ["Al", 2.339, 0.833, 12.551], ["Al", 4.61, 4.088, 12.488], ["Al", 7.078, 7.469, 12.583], ["Al", 7.012, 2.502, 12.553], ["Ni", 6.959, 4.981, 12.699], ["Ni", 0.022, 0.02, 12.611], ["Ni", 2.331, 3.246, 12.603], ["Ni", 4.696, 6.621, 12.556], ["Ni", 4.711, 1.69, 12.472], ["Al", 8.174, 4.136, 10.576], ["Al", 3.505, 7.443, 10.549], ["Al", 3.483, 2.48, 10.515], ["Al", 5.855, 5.778, 10.538], ["Al", 5.868, 0.812, 10.529], ["Ni", 5.829, 3.292, 10.526], ["Ni", 8.188, 6.596, 10.546], ["Ni", 1.162, 1.661, 10.531], ["Ni", 3.496, 4.983, 10.54], ["Ni", 5.866, 8.255, 10.586], ["Ni", 2.447, 8.238, 16.647], ["Ni", 7.074, 4.86, 16.746], ["Ni", 4.809, 1.513, 16.784], ["Ni", 4.671, 6.431, 16.623], ["Ni", 2.368, 3.247, 16.654], ["Al", 7.147, 7.307, 16.815], ["Al", 4.727, 3.998, 16.713], ["Al", 2.391, 0.776, 16.647], ["Al", 2.369, 5.716, 16.669], ["Al", 7.063, 2.444, 16.648], ["Ni", 8.255, 6.495, 18.761], ["Ni", 5.893, 3.176, 18.706], ["Ni", 5.893, 8.173, 18.728], ["Ni", 3.539, 4.876, 18.699], ["Ni", 1.242, 1.562, 18.681], ["Al", 5.873, 5.686, 18.7], ["Al", 3.553, 2.39, 18.711], ["Al", 3.574, 7.341, 18.679], ["Al", 1.217, 4.028, 18.712], ["Al", 5.935, 0.715, 18.746], ["Ni", 7.052, 4.842, 20.732], ["Ni", 4.726, 1.549, 20.745], ["Ni", 4.727, 6.512, 20.731], ["Ni", 2.387, 3.199, 20.736], ["Ni", 2.393, 8.143, 20.742], ["Al", 4.722, 4.027, 20.726], ["Al", 2.384, 0.724, 20.732], ["Al", 2.392, 5.669, 20.748], ["Al", 7.071, 2.367, 20.733], ["Al", 7.061, 7.329, 20.743], ["C", 5.416, 5.296, 13.941], ["C", 5.332, 6.558, 14.586], ["C", 6.483, 7.404, 14.823], ["C", 3.971, 0.457, 15.354]]}, "run_times": ["r²SCAN relaxation of a bulk crystal, in our DFT code (2 atoms): 6 s on 8 vCPUs (AMD EPYC).", "r²SCAN relaxation of the bulk crystals on their common plane lattice, in our DFT code (2 atoms): 13 s on 16 vCPUs (AMD EPYC).", "search for the stack's forms with the learned potentials PET-MAD-XS and PET-MAD, 7 runs (102 to 110 atoms): 809 to 2,530 s each on 16 vCPUs (AMD EPYC, Intel Xeon).", "r²SCAN relaxation of the stack, in our DFT code, 13 runs (100 to 112 atoms): 11 to 26 s each on one H200.", "r²SCAN single point of a strained bulk crystal, in our DFT code (2 atoms): 12 s on 16 vCPUs (AMD EPYC).", "r²SCAN single point, in our DFT code, 5 runs (40 to 110 atoms): 20 to 55 s each on one H200.", "search for the weakest cut with the learned potentials PET-MAD-XS and PET-MAD, 2 runs (102 atoms): 185 to 216 s each on 16 vCPUs (AMD EPYC).", "r²SCAN relaxation of one of the parted halves, in our DFT code, 12 runs (40 to 62 atoms): 7 to 14 s each on one H200.", "PBEsol relaxation of a bulk crystal, in our DFT code (2 atoms): 8 s on 8 vCPUs (AMD EPYC).", "PBEsol single point, in our DFT code, 3 runs (40 to 102 atoms): 11 to 21 s each on one H200.", "RPBE relaxation of a bulk crystal, in our DFT code (2 atoms): 11 s on 8 vCPUs (AMD EPYC).", "RPBE single point, in our DFT code, 3 runs (40 to 102 atoms): 13 to 21 s each on one H200.", "r²SCAN transmission in our DFT code, 3 runs (202 to 210 atoms): 74 to 107 s each on one H200.", "PBEsol transmission in our DFT code (202 atoms): 49 s on one H200.", "LAK transmission in our DFT code (202 atoms): 101 s on one H200."]}